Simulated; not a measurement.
{"formula": "Sr2V3O9", "space_group": "P2_1/c", "property": "phonon spectrum", "method": {"name": "harmonic phonons by finite displacements in r²SCAN+U", "program": "Our DFT code for the forces and phonopy 4.13 for the interpolation, with our own scripts for the force constants and sums", "known_error": "In our tests of r²SCAN, 11 of 136 crystals with a measured structure had an imaginary mode, and in 7 crystals whose lowest mode was at 20i to 73i cm⁻¹, VASP's lay within 9 cm⁻¹ of it."}, "notes": ["The LO–TO splitting is from Born charges and ε∞ found by perturbation theory in our DFT code with PBEsol+U, on the crystal as relaxed in PBEsol+U, with a U of 2.4 eV on V, so the longitudinal modes and the highest frequency are less sure than the rest.", "The zone's boundary is listed only where a wave doubles the cell.", "A negative frequency is an imaginary one.", "Wavevectors q are in the reciprocal axes of the conventional cell.", "The remaining notes are on the crystal's structure and ground state.", "r²SCAN+U can choose the wrong magnetic order, or give one to a crystal that really has none.", "A U can give moments to a compound with one d electron that really has none, as it does the metal SrVO₃, and VO₂, whose ions really pair."], "caution": "Some of these results are doubtful; see the notes after them.", "values": {"has_imaginary_modes": true, "most_imaginary_frequency_cm-1": -19, "most_imaginary_at": "q = (1/4, 0, −1/2)", "highest_frequency_cm-1": 978, "optical_frequencies_at_gamma_cm-1": [14, 36, 36, 51, 59, 67, 68, 69, 71, 76, 78, 86, 89, 90, 98, 99, 103, 109, 109, 113, 114, 120, 123, 123, 125, 126, 127, 127, 132, 135, 140, 141, 141, 144, 146, 147, 148, 155, 158, 163, 170, 171, 171, 175, 175, 176, 178, 181, 181, 187, 193, 197, 197, 200, 201, 205, 208, 210, 213, 216, 219, 225, 225, 231, 232, 244, 247, 249, 254, 258, 258, 258, 263, 264, 269, 271, 275, 279, 280, 290, 296, 299, 305, 306, 306, 310, 312, 318, 322, 323, 330, 344, 348, 350, 350, 356, 357, 359, 360, 364, 372, 373, 376, 377, 382, 382, 386, 389, 390, 393, 397, 399, 407, 409, 410, 412, 422, 424, 424, 425, 427, 459, 460, 464, 473, 478, 480, 482, 496, 725, 725, 744, 747, 767, 772, 772, 788, 788, 796, 802, 809, 809, 819, 833, 837, 838, 846, 847, 866, 871, 875, 879, 881, 882, 887, 907, 907, 908, 908, 921, 935, 935, 953, 975, 977], "frequencies_at_zone_boundary_cm-1": {"q = (0, 1/2, 0)": [17, 17, 29, 29, 38, 38, 59, 59, 67, 67, 73, 73, 81, 81, 84, 84, 86, 86, 95, 95, 100, 100, 112, 112, 115, 115, 127, 127, 130, 130, 132, 132, 140, 140, 143, 143, 147, 147, 159, 159, 165, 165, 167, 167, 169, 169, 174, 174, 178, 178, 182, 182, 190, 190, 198, 198, 204, 204, 206, 206, 214, 214, 219, 219, 222, 222, 233, 233, 237, 237, 253, 253, 258, 258, 262, 262, 266, 266, 274, 274, 281, 281, 293, 293, 302, 302, 307, 307, 315, 315, 318, 318, 325, 325, 349, 349, 355, 355, 357, 357, 360, 360, 371, 371, 372, 372, 380, 380, 387, 387, 391, 391, 398, 398, 405, 405, 409, 409, 418, 418, 423, 423, 427, 427, 460, 460, 476, 476, 478, 478, 494, 494, 725, 725, 747, 747, 772, 772, 788, 788, 797, 797, 809, 809, 821, 821, 835, 835, 846, 846, 866, 866, 873, 873, 881, 881, 892, 892, 907, 907, 908, 908, 935, 935, 952, 952, 977, 977], "q = (0, 0, 1/2)": [38, 38, 59, 59, 73, 73, 75, 75, 77, 77, 87, 87, 91, 91, 92, 92, 101, 101, 107, 107, 111, 111, 119, 119, 121, 121, 125, 125, 134, 134, 136, 136, 142, 142, 145, 145, 148, 148, 153, 153, 156, 156, 165, 165, 169, 169, 173, 173, 178, 178, 180, 180, 187, 187, 189, 189, 194, 194, 199, 199, 205, 205, 208, 208, 218, 218, 226, 226, 242, 242, 250, 250, 258, 258, 266, 266, 275, 275, 278, 278, 280, 280, 285, 285, 307, 307, 309, 309, 318, 318, 329, 329, 330, 330, 341, 341, 353, 353, 356, 356, 360, 360, 365, 365, 372, 372, 377, 377, 384, 384, 394, 394, 395, 395, 404, 404, 410, 410, 410, 410, 423, 423, 426, 426, 466, 466, 473, 473, 475, 475, 478, 478, 735, 735, 738, 738, 772, 772, 792, 792, 797, 797, 803, 803, 825, 825, 826, 826, 861, 861, 864, 864, 875, 875, 882, 882, 907, 907, 909, 909, 913, 913, 939, 939, 956, 956, 961, 961], "q = (0, 1/2, 1/2)": [43, 43, 65, 65, 66, 66, 74, 74, 79, 79, 79, 79, 91, 91, 94, 94, 102, 102, 108, 108, 113, 113, 116, 116, 121, 121, 131, 131, 135, 135, 138, 138, 140, 140, 143, 143, 149, 149, 153, 153, 156, 156, 161, 161, 172, 172, 176, 176, 176, 176, 181, 181, 185, 185, 190, 190, 190, 190, 200, 200, 201, 201, 210, 210, 219, 219, 227, 227, 243, 243, 247, 247, 261, 261, 269, 269, 273, 273, 274, 274, 280, 280, 287, 287, 307, 307, 308, 308, 323, 323, 324, 324, 334, 334, 339, 339, 351, 351, 356, 356, 359, 359, 368, 368, 371, 371, 378, 378, 384, 384, 391, 391, 399, 399, 404, 404, 409, 409, 410, 410, 424, 424, 427, 427, 464, 464, 471, 471, 476, 476, 480, 480, 734, 734, 738, 738, 772, 772, 792, 792, 796, 796, 803, 803, 824, 824, 827, 827, 861, 861, 864, 864, 877, 877, 880, 880, 907, 907, 910, 910, 912, 912, 940, 940, 953, 953, 963, 963], "q = (1/2, 0, 1/2)": [47, 47, 48, 48, 72, 72, 77, 77, 85, 85, 87, 87, 90, 90, 101, 101, 103, 103, 106, 106, 110, 110, 112, 112, 123, 123, 128, 128, 129, 129, 132, 132, 140, 140, 142, 142, 148, 148, 155, 155, 159, 159, 164, 164, 165, 165, 167, 167, 171, 171, 180, 180, 184, 184, 186, 186, 194, 194, 205, 205, 208, 208, 213, 213, 222, 222, 229, 229, 238, 238, 253, 253, 258, 258, 270, 270, 276, 276, 282, 282, 284, 284, 290, 290, 297, 297, 300, 300, 316, 316, 321, 321, 336, 336, 341, 341, 352, 352, 356, 356, 363, 363, 364, 364, 370, 370, 373, 373, 383, 383, 388, 388, 397, 397, 402, 402, 418, 418, 430, 430, 432, 432, 434, 434, 451, 451, 455, 455, 477, 477, 494, 494, 745, 745, 755, 755, 773, 773, 779, 779, 786, 786, 787, 787, 821, 821, 826, 826, 867, 867, 871, 871, 878, 878, 880, 880, 907, 907, 908, 908, 911, 911, 925, 925, 954, 954, 966, 966], "q = (1/2, 1/2, 1/2)": [48, 48, 49, 49, 71, 71, 72, 72, 85, 85, 85, 85, 95, 95, 99, 99, 104, 104, 108, 108, 112, 112, 112, 112, 121, 121, 123, 123, 132, 132, 134, 134, 143, 143, 144, 144, 149, 149, 151, 151, 157, 157, 158, 158, 171, 171, 171, 171, 173, 173, 174, 174, 182, 182, 184, 184, 197, 197, 203, 203, 212, 212, 213, 213, 223, 223, 226, 226, 242, 242, 247, 247, 260, 260, 267, 267, 279, 279, 280, 280, 288, 288, 288, 288, 300, 300, 304, 304, 314, 314, 318, 318, 336, 336, 339, 339, 355, 355, 355, 355, 363, 363, 364, 364, 371, 371, 372, 372, 384, 384, 387, 387, 398, 398, 400, 400, 422, 422, 424, 424, 436, 436, 436, 436, 451, 451, 454, 454, 485, 485, 486, 486, 747, 747, 754, 754, 773, 773, 779, 779, 786, 786, 787, 787, 822, 822, 824, 824, 867, 867, 870, 870, 878, 878, 879, 879, 908, 908, 909, 909, 912, 912, 919, 919, 960, 960, 962, 962], "q = (1/2, 0, 0)": [58, 58, 63, 64, 69, 71, 71, 71, 75, 78, 79, 81, 81, 84, 90, 92, 102, 103, 104, 108, 109, 110, 113, 115, 121, 123, 126, 128, 129, 131, 135, 137, 141, 141, 146, 148, 148, 149, 153, 153, 154, 156, 162, 163, 168, 170, 173, 175, 176, 177, 178, 179, 184, 185, 186, 191, 195, 196, 199, 199, 210, 213, 214, 216, 217, 222, 229, 229, 233, 235, 243, 245, 246, 259, 262, 264, 273, 273, 275, 279, 282, 283, 295, 295, 302, 303, 303, 307, 318, 321, 331, 332, 333, 336, 337, 337, 342, 343, 349, 351, 356, 364, 371, 373, 375, 377, 380, 382, 384, 384, 387, 391, 398, 401, 402, 404, 411, 412, 413, 414, 425, 425, 446, 446, 451, 455, 462, 462, 482, 482, 494, 500, 734, 739, 751, 755, 764, 768, 780, 782, 790, 790, 795, 797, 814, 815, 831, 834, 843, 845, 848, 857, 878, 878, 878, 884, 886, 893, 912, 912, 923, 927, 931, 936, 951, 954, 974, 976], "q = (1/2, 1/2, 0)": [59, 59, 64, 64, 64, 64, 75, 75, 78, 78, 81, 81, 86, 86, 91, 91, 98, 98, 103, 103, 107, 107, 118, 118, 123, 123, 126, 126, 131, 131, 136, 136, 138, 138, 145, 145, 152, 152, 156, 156, 157, 157, 161, 161, 163, 163, 175, 175, 178, 178, 179, 179, 184, 184, 192, 192, 196, 196, 197, 197, 211, 211, 220, 220, 223, 223, 228, 228, 230, 230, 246, 246, 249, 249, 260, 260, 273, 273, 280, 280, 285, 285, 294, 294, 300, 300, 308, 308, 320, 320, 330, 330, 334, 334, 338, 338, 342, 342, 349, 349, 360, 360, 371, 371, 378, 378, 381, 381, 382, 382, 392, 392, 398, 398, 404, 404, 411, 411, 413, 413, 426, 426, 447, 447, 452, 452, 463, 463, 481, 481, 497, 497, 735, 735, 754, 754, 766, 766, 782, 782, 787, 787, 797, 797, 814, 814, 832, 832, 844, 844, 853, 853, 876, 876, 882, 882, 890, 890, 912, 912, 924, 924, 936, 936, 952, 952, 975, 975]}, "dispersion_cm-1": {"(ζ, 0, 0)": {"ζ = 0": [0, 0, 0, 14, 36, 36, 51, 59, 67, 68, 69, 71, 76, 78, 85, 89, 90, "…", 935, 953, 959, 975, 977], "ζ = 1/4*": [36, 39, 51, 52, 53, 60, 70, 72, 74, 77, 78, 79, 85, 85, 88, "…", 940, 949, 957, 975, 978], "ζ = 1/2": [58, 58, 63, 64, 69, 71, 71, 71, 75, 78, 79, 81, 81, 84, 91, 92, "…", 936, 951, 954, 974, 976]}, "(0, ζ, 0)": {"ζ = 0": [0, 0, 0, 14, 36, 36, 51, 59, 67, 68, 69, 71, 76, 77, 85, 89, 90, "…", 935, 945, 953, 977, 977], "ζ = 1/4*": [11, 15, 16, 34, 35, 36, 44, 59, 63, 70, 72, 75, 78, 80, 86, "…", 935, 948, 953, 977, 977], "ζ = 1/2": [17, 17, 29, 29, 38, 38, 59, 59, 67, 67, 73, 73, 81, 81, 84, 84, 86, 86, 95, 95, 100, 100, 112, 112, 115, 115, 127, 127, 130, 130, "…", 907, 907, 908, 908, 935, 935, 952, 952, 977, 977]}, "(0, 0, ζ)": {"ζ = 0": [0, 0, 0, 14, 36, 36, 51, 59, 67, 68, 69, 71, 76, 85, 89, 90, 91, "…", 935, 946, 953, 975, 977], "ζ = 1/4*": [29, 38, 44, 44, 57, 59, 64, 68, 71, 74, 77, 79, 84, 86, 89, "…", 939, 950, 950, 970, 974], "ζ = 1/2": [38, 38, 59, 59, 73, 73, 75, 75, 77, 77, 87, 87, 91, 91, 92, 92, 101, 101, 107, 107, 111, 111, 119, 119, 121, 121, 125, 125, 134, 134, "…", 909, 909, 913, 913, 939, 939, 956, 956, 961, 961]}}, "density_of_states": {"bin_width_cm-1": 50, "percent_of_modes": [1, 9, 12, 12, 8, 8, 7, 10, 6, 5, 0, 0, 0, 0, 2, 5, 3, 5, 4, 2], "percent_imaginary": "<0.1"}, "mean_frequency_cm-1": null, "zero_point_energy_meV_per_atom": null, "vibrational_entropy_J_per_K_mol_atoms": null, "isochoric_heat_capacity_J_per_K_mol_atoms": null}, "structure": {"cell": {"a": 6.96, "b": 16.252, "c": 7.291, "beta": 116.02}, "sites": [["Sr", "4e", 0.2479, 0.1254, 0.5004], ["Sr", "4e", 0.2497, 0.5483, 0.4968], ["V", "4e", 0.2492, 0.579, 0.9988], ["V", "4e", 0.25, 0.7445, 0.717], ["V", "4e", 0.2511, 0.1601, 0.0014], ["O", "4e", 0.0527, 0.2232, 0.8328], ["O", "4e", 0.0537, 0.5192, 0.8362], ["O", "4e", 0.1419, 0.0973, 0.1154], ["O", "4e", 0.1546, 0.6403, 0.1405], ["O", "4e", 0.2427, 0.7126, 0.4993], ["O", "4e", 0.3492, 0.6384, 0.8587], ["O", "4e", 0.3638, 0.0989, 0.8878], ["O", "4e", 0.4399, 0.518, 0.1626], ["O", "4e", 0.444, 0.2257, 0.1688]], "relaxed_in": "r²SCAN+U (U = 1 eV on V)", "starting_structure": "a calculated one from the Alexandria database"}, "ground_state": {"method": "r²SCAN+U", "program": "our DFT code", "energy_above_hull_meV_per_atom": 0, "magnetic_order": "antiferromagnetic"}, "notes_on_the_results": {"notes": ["The force constants are from frozen waves at 8 distinct wavevectors, on a superlattice that is at least 13 Å across. One more wave was calculated, where the interpolation was imaginary.", "There are imaginary modes at 1 of the 9 wavevectors that were calculated. The lowest calculated mode is 19i cm⁻¹ at q = (1/4, 0, −1/2). It has 48% of its kinetic energy on O and 42% on Sr. O moves furthest. So the crystal would probably distort at 0 K, unless zero-point motion prevents it. Heat can make such a structure stable, which harmonic phonons can't show.", "The optical frequencies at Γ are without the shift of the longitudinal modes, which takes none above the highest.", "The sums over the modes don't count as values, since they need every mode to be real. With every imaginary mode taken as a real one of the same size, the sums over the zone give a mean frequency of 375 cm⁻¹, a zero-point energy of 69.7 meV per atom, and at 298 K an entropy of 21.3 and a heat capacity of 18.7 J/(K·mol of atoms). The lowest gap in the spectrum runs from 504 to 725 cm⁻¹.", "The forces are those of its calculated antiferromagnetic order at 0 K.", "The dispersion's lines are in the reciprocal axes of the conventional cell, and run from Γ up to the wave that doubles the primitive cell. A point with * is interpolated, which is least sure for the lowest branches, and can make a real mode imaginary. At ζ = 0 the longitudinal modes have their shift for that direction. Here the interpolation may well make the lowest modes too soft. Only the lowest and the highest modes are listed, and … stands for the rest."]}, "run_times": {"this_property": ["Our DFT code, r²SCAN+U single point, 135 runs (spin-polarised): from 1.9 min to 9.5 min (both of those: 112 atoms, 24 k-points) on 16 vCPUs, summing to 8.6 h.", "Our DFT code, r²SCAN+U single point, 290 runs (224 atoms, 12 k-points, spin-polarised): 3.3 to 21 min each on 32 vCPUs, summing to 28 h.", "Our DFT code, PBEsol+U single point, 3 runs (112 atoms, spin-polarised): from 29 s (8 k-points) to 2.2 min (36 k-points) on 16 vCPUs (AMD EPYC), summing to 3.2 min.", "Our DFT code, PBEsol+U search for the lowest filling of the orbitals (112 atoms, 3 k-points, spin-polarised, light settings): 4.5 min on 16 vCPUs (Intel Xeon).", "Our DFT code, PBEsol+U relaxation (112 atoms, 8 k-points, spin-polarised, 6 steps): 47 s on 16 vCPUs (AMD EPYC).", "Our DFT code, PBEsol+U single point with band energies, 2 runs (112 atoms, 36 k-points, spin-polarised): 2.1 min (bands at 5 k-points) and 3.3 min (bands at 28 k-points) on 16 vCPUs (AMD EPYC).", "Our DFT code, PBEsol+U DFPT permittivity and Born charges with their ground state (112 atoms, 20 k-points, further k-points of its own for the field's response, spin-polarised): 25 min on 16 vCPUs (AMD EPYC).", "phonopy, phonon spectrum and thermal properties from given force constants (56 atoms): 60 s on 4 vCPUs (Intel Xeon).", "phonopy, phonon density of states from given force constants (56 atoms): 5 s on 4 vCPUs (Intel Xeon).", "phonopy, phonon dispersion from given force constants (56 atoms): 3 s on 4 vCPUs (Intel Xeon).", "Together these used 1053 vCPU-hours."]}}